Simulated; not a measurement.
{"formula": "K2PuSnTe4", "space_group": "P2/m", "property": "relaxed structure and formation energy", "method": {"name": "r²SCAN+rVV10", "program": "dft", "known_error": "On compounds of Pa to Cm in our tests, with or without rVV10, it missed over 50 measured formation enthalpies by 0.07 to 0.08 eV per atom and 147 volumes by 2.2% on average."}, "notes": ["A learned potential took the relaxation's first steps, and DFT finished it. No distortion of lower symmetry was looked for, except any that an order of spins or orbitals brings, so the crystal may be unstable against one.", "The values with spin–orbit coupling rest on a further run, with no atom moved and the spins started along c. All the others leave it out. With Pa to Cm we haven't tested the coupling's effect on the formation energy against measurement, and it can differ much between functionals and between programs.", "The hull is built from a list of measured and predicted phases of these elements, in the same method. Most of those were relaxed by a learned potential and then loosely by DFT, which in a few left the potential's cell as it was.", "In our tests the cohesive energies of Th to Cm missed by up to 1 eV per atom.", "The density takes Pu's mass number as 244.", "The states at the Fermi level are averaged over about 0.1 eV.", "A label such as K1 counts that element's sites, in the structure's order.", "The formation energy is relative to bcc K, distorted δ-Pu (not its usual form, antiferromagnetic in r²SCAN+rVV10, unlike the real metal), grey Sn and trigonal Te.", "Our list of phases has no other structure of this formula, so none was compared.", "A partly filled 5f shell has several states in r²SCAN, and a calculation can end in one that is up to 0.1 eV per atom above the lowest, with another gap and another ranking of the magnetic orders. In our tests, r²SCAN's volumes for metals with moments on plutonium ran from 6% too small to 10% too large.", "The moments on plutonium are the spins alone, without the orbital moment, which opposes the spin and is usually as large or larger. The real moments on plutonium, and their order, may be quite different, and in many such metals they vanish. With five 5f electrons plutonium's real moment is about 1 μB at most, and with six it is zero, so a larger spin here doesn't mean a larger real moment.", "Plutonium has no stable isotope, so this crystal is radioactive.", "DFT can miss strong correlation in the 5f bands of plutonium, so the real states at the Fermi level may be quite different.", "r²SCAN+rVV10 can give a metal moments that are too large, or that the real one lacks, and can choose the wrong order."], "caution": "Some of these results are doubtful; see the notes after them.", "structure": {"cell": {"a": 7.884, "b": 4.505, "c": 8.471, "beta": 107.65}, "sites": [["K", "1a", 0, 0, 0], ["K", "1e", 0.5, 0.5, 0], ["Pu", "1f", 0, 0.5, 0.5], ["Sn", "1g", 0.5, 0, 0.5], ["Te", "2m", 0.239, 0, 0.7109], ["Te", "2n", 0.2642, 0.5, 0.2914]], "relaxed_in": "r²SCAN+rVV10", "before_relaxation": {"source": "a calculated one from the Alexandria database", "space_group": "P2/m", "cell": {"a": 8.035, "b": 4.563, "c": 8.514, "beta": 107.62}, "sites": [["K", "1a", 0, 0, 0], ["K", "1e", 0.5, 0.5, 0], ["Pu", "1f", 0, 0.5, 0.5], ["Sn", "1g", 0.5, 0, 0.5], ["Te", "2m", 0.2297, 0, 0.7049], ["Te", "2n", 0.2554, 0.5, 0.2941]]}}, "values": {"formation_energy_eV_per_atom": -1.037, "energy_above_hull_meV_per_atom": 41, "cohesive_energy_eV_per_atom": 3.42, "band_gap_eV": 0.0, "states_at_fermi_level_per_eV_per_atom": 0.6, "unenhanced_sommerfeld_coefficient_mJ_per_K2_per_mol_of_atoms": 1.42, "density_g_per_cm3": 5.51, "volume_Å3_per_atom": 35.84, "magnetic_order": "antiferromagnetic", "kind_of_order_is_decided_in_this_method": false, "net_moment_μB_per_formula_unit": 0.0, "formation_energy_with_spin_orbit_eV_per_atom": -1.03, "band_gap_with_spin_orbit_eV": 0.0, "states_at_fermi_level_with_spin_orbit_per_eV_per_atom": 0.41, "dimensions_of_bonding": 3, "is_polar": false, "nearest_neighbours_Å": {"Pu–Te": 3.11, "Sn–Te": 3.11, "K–Te": 3.5}, "neighbours": {"K1": "6 Te (2 at 3.51 and 4 at 3.52 Å) [KTe₆ octahedron, angles 80 to 100°]", "K2": "6 Te (4 at 3.50 and 2 at 3.51 Å) [KTe₆ octahedron, angles 80 to 100°]", "Pu": "6 Te (2 at 3.11 and 4 at 3.13 Å) [PuTe₆ octahedron, angles 86 to 94°]", "Sn": "6 Te at 3.11 Å [SnTe₆ octahedron, angles 87 to 93°]", "Te1": "1 Sn at 3.11 Å, 2 Pu at 3.13 Å and 3 K (2 at 3.50 and 1 at 3.51 Å)", "Te2": "2 Sn at 3.11 Å, 1 Pu at 3.11 Å and 3 K (1 at 3.51 and 2 at 3.52 Å)"}, "lowest_mixture_of_other_formulas": [{"formula": "KPuTe2", "space_group": "R-3m", "share_of_atoms": 0.5, "formation_energy_eV_per_atom": -1.457, "structure_is_from": "Alexandria"}, {"formula": "K2SnTe3", "space_group": "Cmce", "share_of_atoms": 0.375, "formation_energy_eV_per_atom": -0.839, "structure_is_from": "the Materials Project"}, {"formula": "SnTe", "space_group": "Fm-3m", "share_of_atoms": 0.125, "formation_energy_eV_per_atom": -0.283, "structure_is_from": "the Materials Project"}], "energy_above_that_mixture_meV_per_atom": 41}, "notes_on_the_results": {"notes": ["Through its 6 Te, Pu shares edges with 2 Pu and 4 Sn. Through its 6 Te, Sn shares edges with 4 Pu and 2 Sn. That count leaves out K.", "The magnetic order is undecided, since the lowest states are too close to rank with confidence.", "Spin–orbit coupling's change in the states at the Fermi level is so large that it may come from a sharp peak in the density of states, and is then unreliable."]}, "run_times": {"relaxation_and_ground_state": ["The learned potential PET-OMat, first guess at the structure, which DFT may not use (8 atoms): 8 s on 4 vCPUs (Intel Xeon).", "r²SCAN+rVV10 single point (8 atoms, 32 k-points, spin-polarised): 4.2 min on 4 vCPUs (Intel Xeon).", "r²SCAN+rVV10 single point, 13 runs (spin-polarised): from 39 s (8 atoms, 140 k-points, light settings) to 12 min (16 atoms, 180 k-points) on 16 vCPUs, summing to 38 min.", "r²SCAN+rVV10 relaxation, 4 runs (spin-polarised): from 3.7 min (8 atoms, 320 k-points, 6 steps) to 11 min (16 atoms, 72 k-points, 6 steps) on 16 vCPUs, summing to 26 min.", "r²SCAN+rVV10 relaxation, 2 runs (16 atoms, spin-polarised): 8.4 min (180 k-points, 2 steps) and 9.6 min (72 k-points, 6 steps) on 32 vCPUs (Intel Xeon).", "r²SCAN+rVV10 single point with band energies (16 atoms, 180 k-points, bands at 141 k-points, spin-polarised): 7.5 min on 32 vCPUs (Intel Xeon).", "r²SCAN+rVV10 single point with density of states (16 atoms, 40 k-points, 320-point k-mesh for the density of states, spin-polarised): 3.4 min on 16 vCPUs (Intel Xeon).", "r²SCAN+rVV10+SOC single point with density of states (16 atoms, 40 k-points, 320-point k-mesh for the density of states): 26 min on 16 vCPUs (Intel Xeon).", "Together these used 39 vCPU-hours."]}}